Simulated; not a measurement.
{"formula": "YCo12B6", "space_group": "R-3m", "property": "pair of antisites", "of": {"defect": "B and Co on each other's sites", "charge": 0}, "method": {"name": "r²SCAN supercell, relaxed in a fixed cell", "program": "dft", "known_error": "It wasn't checked against measurement; in our tests larger cells changed it by up to 0.52 eV, and may change it by more where the two atoms aren't neighbours or leave their sites."}, "notes": ["Two nearby atoms of unlike elements, from among B, Co and Y, were exchanged in a ferromagnetic supercell of 76 atoms that repeats every 9.3 Å, and all atoms were relaxed in the fixed cell.", "An element's sites are numbered in the order in which the structure lists them.", "The remaining notes are on the crystal's structure and ground state.", "r²SCAN puts the magnetic metals Cr, Fe and Co too low in energy beside many of their compounds, so one that has been made can seem unstable, most of all where that element is among its competing phases.", "r²SCAN can give a metal moments that are too large, or that the real one lacks, and can choose the wrong order."], "structure": {"cell": {"a": 9.342, "c": 7.358}, "sites": [["Y", "3a", 0, 0, 0], ["Co", "18g", 0.3674, 0, 0.5], ["Co", "18h", 0.0907, 0.9093, 0.3671], ["B", "18h", 0.1493, 0.8507, 0.6199]], "relaxed_in": "r²SCAN", "starting_structure": "a calculated one from the Materials Project"}, "values": {"energy_to_exchange_two_nearby_atoms_eV": 2.29}, "ground_state": {"method": "r²SCAN", "program": "dft", "energy_above_hull_meV_per_atom": 22, "magnetic_order": "ferromagnetic"}, "notes_on_the_results": {"notes": ["The cheapest pair that stays exchanged is B–Co1 (2.01 Å), whose exchange takes 2.29 eV.", "The mean distance to the atoms that were nearest to each site goes from 2.05 to 2.40 Å with Co on B's site (1 B and 6 Co, which end at 1.99 to 2.90 Å) and from 2.01 to 2.04 Å with B on Co1's site (1 Co and 3 B, which end at 1.72 to 2.71 Å). Those atoms are each site's nearest before the swap, and needn't be so afterwards. The distances that shorten by 0.4 Å or more, to under 3.6 Å, are 1 B–Co from 2.51 to 2.02 Å, 1 B–Co from 3.06 to 2.14 Å, 1 B–Y from 3.21 to 2.80 Å, 1 Co–Co from 3.48 to 2.67 Å, 1 B–Co from 2.80 to 2.25 Å, 2 Co–Co from 3.47 to 2.81 Å and 9 more, which may include new bonds. In all, 1 B and 1 Co move by 0.7 to 0.9 Å.", "The exchanged atoms' moments: Co +1.6 μB, against +0.5 on its own site. Each is counted in a sphere whose size follows the atom's shortest bond, so part of a change can come from that. It changes the crystal's net moment by +5.97 μB.", "A learned potential (PET-OMat) gave DFT its first guesses, and found no other low minimum by pushing the atoms around this pair, leaving aside any in which it goes back. Also relaxed: B–Co1 (2.02 Å), 0.43 eV higher; B–Co2 (2.09 Å), 0.49 eV higher; B–Co2 (2.11 Å), 1.05 eV higher; Co2–Y (4.84 Å), 3.53 eV higher; Co2–Y (4.50 Å) from a pushed guess, 4.18 eV higher; Co2–Y (4.50 Å) from its first guess, 4.20 eV higher; Co2–Y (4.88 Å) from a pushed guess, 4.22 eV higher; Co2–Y (4.88 Å) from its first guess, 4.25 eV higher. Part of that comparison is only on the relaxation's coarser k-points. B–Y (3.00 Å), Co2–Y (3.07 Å) and Co1–Y (3.21 Å) don't count, since on relaxing one of the two atoms goes back to its own site. Further pairs were relaxed only with that potential, which puts Co1–Y (5.03 Å) and B–Y (3.70 Å) higher, though it can misrank them."]}, "run_times": {"this_property": ["The learned potential PET-OMat, relaxations of a supercell with an antisite pair, 2 runs (76 atoms): 2.2 min (5 defect positions) and 2.2 min (7 defect positions) on 16 vCPUs (AMD EPYC).", "r²SCAN relaxation in a fixed cell, 14 runs (76 atoms, 25 k-points, spin-polarised): from 3.1 min (7 steps) to 12 min (12 steps) on 16 vCPUs (AMD EPYC), summing to 97 min.", "r²SCAN single point, 14 runs (spin-polarised): from 33 s (19 atoms, 800 k-points) to 15 min (76 atoms, 200 k-points) on 16 vCPUs (AMD EPYC), summing to 66 min.", "r²SCAN single point (19 atoms, 100 k-points, spin-polarised): 21 s on 4 vCPUs (AMD EPYC).", "Together these used 45 vCPU-hours.", "Its runs, timed or not, include those on the perfect crystal."]}}